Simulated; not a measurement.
{"formula": "SrPt2Cu3", "space_group": "P6/mmm", "property": "optical response and colour of a metal", "method": {"name": "r²SCAN", "program": "dft", "known_error": "In our tests on 21 metals, its reflectance near 633 nm missed the measured one by 4 percentage points in the median, but by 19 to 28 in copper, TiN and AuAl₂, and in an earlier test by 38 in VN."}, "notes": ["The spectrum is that of independent particles, without local fields or spin–orbit coupling. The free electrons' damping isn't calculated, but taken as 0.1 eV. The transitions between bands are smeared by 0.1 eV, and their lifetimes, which would smooth peaks and dips, are left out.", "A reflectance is a flat surface's at normal incidence, and the colour is that of its mirror reflection in daylight. They and ε are means over polarisations. The film is free-standing and has that mean ε, and the sunlight is AM1.5G. The sphere is far smaller than the wavelength, and a value for a range is a mean over photon energy.", "r²SCAN puts the filled d bands of Cu too high, so any transitions from them begin too low, in a true metal by some tenths of an eV.", "The lowest plasmon is taken as the first energy at which ε₁ rises through zero with an ε₂ under 2, or under 5 if that zero is sharp. The strongest peak of energy loss can lie far higher."], "values": {"unscreened_plasma_energy_of_free_electrons_eV": 5.18, "least_unscreened_plasma_energy_over_polarisations_eV": 4.78, "polarisation_of_plasmon_and_onset": "along c", "lowest_plasmon_eV": 7.17, "interband_onset_eV": null, "reflectance_percent": {"450 nm": 48, "550 nm": 51, "633 nm": 57, "650 nm": 59}, "permittivity_at_633_nm": {"ε1": -4.9, "ε2": 14}, "interband_ε2": {"0.5 eV": 21, "0.75 eV": 53, "1 eV": 28, "1.25 eV": 19, "1.5 eV": 17, "2 eV": 13, "3 eV": 9.0, "5 eV": 5.0}, "plasmonic_quality_−ε1/ε2_at_633_nm": 0.36, "colour_CIELAB": {"L*": 77, "a*": 2, "b*": 4, "C*": 5}, "sunlight_absorbed_by_an_opaque_piece_percent": 40, "daylight_through_a_10_nm_film_percent": 33, "width_of_hyperbolic_range_eV": 0.0, "absorption_of_a_small_sphere_in_water_um2_per_um3": {"400 to 700 nm": 22, "700 to 1350 nm": 6.2}, "mean_interband_ε2_from_800_to_2500_nm": 29}, "structure": {"cell": {"a": 5.322, "c": 4.138}, "sites": [["Sr", "1a", 0, 0, 0], ["Pt", "2c", "1/3", "2/3", 0], ["Cu", "3g", 0.5, 0, 0.5]], "relaxed_in": "r²SCAN", "starting_structure": "a calculated one from the Alexandria database"}, "ground_state": {"method": "r²SCAN", "program": "dft", "energy_above_hull_meV_per_atom": 93, "magnetic_order": "none"}, "notes_on_the_results": {"notes": ["The free electrons' plasma energy is 5.18 eV (4.8 across c and 5.9 along c). The plasmon is given for light polarised along c, where the crystal conducts best. That polarisation's ε₁ first rises through zero at 0.61 eV, but with an ε₂ of 67 that is too damped to count as a plasmon. The lowest zero that is sharp, or has little loss, is the plasmon at 7.17 eV. By axis, the lowest plasmons are: none under 8 eV (a zero at 1.55 eV is too damped) across c and 7.17 eV (a zero at 0.61 eV is too damped) along c.", "Up to 8 eV, the mean ε₂ of the transitions between bands has a local peak of 53 at 0.8 eV. For light polarised along c, the ε₂ of the transitions between bands is already over 1 at 0.3 eV, the lowest energy that is looked at, so no onset is given. A clear window, in which it stays under 1 just above the plasmon, is looked for only where the plasmon lies under 5 eV.", "At 633 nm, by axis, ε is −2.3 + 15i across c and −10 + 11i along c. Depending on the polarisation, it reflects 52% across c and 68% along c, a contrast of 15 points by the unrounded values.", "The absorption of a small sphere of it in water has no strong, clear peak between 0.5 and 5 eV, but rises to 97 μm² per μm³ by 5 eV. The sphere's plasmon needs ε₁ near −3.5 and a small ε₂.", "From 5.82 eV to 6.71 eV, ε₁ is negative for one polarisation and positive for another, and that is the widest of several such stretches. But to count as hyperbolic it has to be larger in size than ε₂ in both, and no such range is 0.05 eV wide. Within that stretch it comes nearest at 6.56 eV, where ε is 0.52 + 4.3i across c and −0.69 + 2.1i along c."]}, "run_times": {"this_property": ["r²SCAN single point with independent-particle optics (6 atoms, 704 k-points, 98 bands, k·p interpolation between the k-points): 83 s on 4 vCPUs (AMD EPYC)."]}}